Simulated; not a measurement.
{"formula": "PbScPuO6", "space_group": "P-31c", "property": "relaxed structure and formation energy", "method": {"name": "r²SCAN+U (U = 1 eV on Pu)", "program": "dft", "known_error": "On 18 oxides and halides of Np and Pu in our tests, each left out of the fit of its elements' energies, it missed measured formation enthalpies by 0.04 eV per atom on average, but, partly against estimated enthalpies, it put some halides 0.05 to 0.27 too low."}, "notes": ["A learned potential took the relaxation's first steps, and DFT finished it. No distortion of lower symmetry was looked for, except any that an order of spins or orbitals brings, so the crystal may be unstable against one.", "The values with spin–orbit coupling rest on a further run, with no atom moved and the spins started along c. All the others leave it out. Without spin–orbit coupling, the formation energy of a compound of Pb or Bi is probably too low.", "The hull is built from a list of measured and predicted phases of these elements, in the same method. Most of those were relaxed by a learned potential and then loosely by DFT, which in a few left the potential's cell as it was.", "The energies of the metals with a U, and of O₂, F₂ and Cl₂, each have a shift that is fitted to measured formation enthalpies.", "The density takes Pu's mass number as 244.", "The formation energy is relative to fcc Pb, hcp Sc (ferromagnetic in r²SCAN, unlike the real metal; the moments lower that metal by about 40 meV per Sc atom), Pu's fitted energy and O₂'s fitted energy.", "Our list of phases has no other structure of this formula, so none was compared.", "The moments on plutonium are the spins alone, without the orbital moment, which opposes the spin and is usually as large or larger. The real moments on plutonium, and their order, may be quite different, or they may vanish.", "Plutonium has no stable isotope, so this crystal is radioactive.", "Its gap is called direct or indirect in the zone of the magnetic cell, which is twice as large as the crystal's primitive cell and folds its bands.", "The formation energy isn't corrected for spin–orbit coupling.", "In our tests on NpO₂ and PuO₂, the gap in r²SCAN+U was 0.9 to 1.4 eV too narrow (against the measured gaps in McCleskey et al., J. Appl. Phys. 113, 013515, 2013).", "With spin–orbit coupling a gap in r²SCAN+U is usually too narrow, so it needn't be nearer the real one than the gap without.", "r²SCAN+U can choose the wrong magnetic order, or give one to a crystal that really has none."], "caution": "Some of these results are doubtful; see the notes after them.", "structure": {"cell": {"a": 5.532, "c": 10.359}, "sites": [["Pb", "2b", 0, 0, 0], ["Sc", "2c", "1/3", "2/3", 0.25], ["Pu", "2d", "2/3", "1/3", 0.25], ["O", "12i", 0.015, 0.3771, 0.6458]], "relaxed_in": "r²SCAN+U (U = 1 eV on Pu)", "before_relaxation": {"source": "a calculated one from the Alexandria database", "space_group": "P-31c", "cell": {"a": 5.574, "c": 10.506}, "sites": [["Pb", "2b", 0, 0, 0], ["Sc", "2c", "1/3", "2/3", 0.25], ["Pu", "2d", "2/3", "1/3", 0.25], ["O", "12i", 0.0149, 0.3772, 0.6463]]}}, "values": {"formation_energy_eV_per_atom": -2.505, "energy_above_hull_meV_per_atom": 150, "band_gap_eV": 1.57, "gap_is_direct": false, "least_direct_gap_eV": 1.59, "density_g_per_cm3": 7.16, "volume_Å3_per_atom": 15.25, "magnetic_order": "antiferromagnetic", "kind_of_order_is_decided_in_this_method": true, "net_moment_μB_per_formula_unit": 0.0, "band_gap_with_spin_orbit_eV": 1.32, "dimensions_of_bonding": 3, "is_polar": false, "nearest_neighbours_Å": {"Pu–O": 2.0, "Sc–O": 2.11, "Pb–O": 2.54}, "neighbours": {"Pb": "6 O at 2.54 Å [PbO₆ octahedron]", "Sc": "6 O at 2.11 Å [ScO₆ octahedron, angles 76 to 96°]", "Pu": "6 O at 2.00 Å [PuO₆ octahedron, angles 81 to 94°]", "O": "1 Pu at 2.00 Å, 1 Sc at 2.11 Å and 1 Pb at 2.54 Å"}, "shortest_distances_of_other_pairs_Å": {"Sc–Pu": 3.19}, "lowest_mixture_of_other_formulas": [{"formula": "PbO2", "space_group": "P4_2/mnm", "share_of_atoms": 0.333, "formation_energy_eV_per_atom": -1.063, "structure_is_from": "the Materials Project"}, {"formula": "PuO2", "space_group": "Fm-3m", "share_of_atoms": 0.333, "formation_energy_eV_per_atom": -3.613, "structure_is_from": "the Materials Project"}, {"formula": "Sc2O3", "space_group": "Ia-3", "share_of_atoms": 0.278, "formation_energy_eV_per_atom": -3.946, "structure_is_from": "the Materials Project"}, {"formula": "O2", "share_of_atoms": 0.056}], "energy_above_that_mixture_meV_per_atom": 150}, "notes_on_the_results": {"notes": ["The lowest orders that were compared lie within 1 meV per magnetic atom of each other, so in this method the crystal would order only below about 10 K, if at all, unless other pairs of spins couple more strongly.", "Through its 6 O, Pb shares corners with 6 Sc and 6 Pu. Through its 6 O, Sc shares edges with 3 Pu, and corners with 6 Pb. Through its 6 O, Pu shares edges with 3 Sc, and corners with 6 Pb.", "Occupations of the f shells' natural orbitals, out of 1 for each spin, with U = 1 eV on Pu: Pu, majority 0.99, 0.52, 0.51 × 2, 0.23, 0.21 × 2 and minority 0.37, 0.34 × 2, 0.20, 0.19 × 2, 0.01. These 5f orbitals are found without spin–orbit coupling, which would mix them, so the real states are combinations of them.", "The electrons with a U may settle in several states, and this is the lowest that a search found in this cell.", "Its band edges weren't searched for again with spin–orbit coupling, so its gap with that may be too wide."]}, "run_times": {"relaxation_and_ground_state": ["The learned potential PET-OMat, first guess at the structure, which DFT may not use (18 atoms): 7 s on 4 vCPUs (Intel Xeon).", "r²SCAN+U single point, 5 runs (18 atoms): from 10 s (32 k-points, spin-polarised, light settings) to 37 s (48 k-points, spin-polarised) on 4 vCPUs, summing to 1.7 min.", "r²SCAN+U single point, 10 runs (spin-polarised): from 15 s (36 atoms, 16 k-points, light settings) to 4.2 min (36 atoms, 96 k-points) on 16 vCPUs, summing to 8.8 min.", "r²SCAN+U search for the lowest filling of the orbitals, 2 runs (spin-polarised, light settings): 41 s (36 atoms, 4 k-points) and 3.5 min (18 atoms, 12 k-points) on 4 vCPUs (Intel Xeon).", "r²SCAN+U relaxation (18 atoms, 48 k-points, spin-polarised, 4 steps): 41 s on 16 vCPUs (Intel Xeon).", "r²SCAN+U single point with band energies, 4 runs (36 atoms, spin-polarised): from 58 s (12 k-points, bands at 14 k-points) to 4.8 min (96 k-points, bands at 55 k-points) on 16 vCPUs, summing to 12 min.", "r²SCAN+U+SOC single point with band energies (36 atoms, 12 k-points, bands at 14 k-points): 8.0 min on 16 vCPUs (Intel Xeon).", "Together these used 8.2 vCPU-hours."]}}